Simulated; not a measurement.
{"formula": "LiTl2AuTe2", "space_group": "Ibam", "property": "orbital make-up of the electronic states", "method": {"name": "r²SCAN+rVV10, with Löwdin's projections of the states", "program": "our DFT code", "known_error": "In our tests on 61 crystals, our DFT code and VASP agreed within 0.05 eV on a centre and 1 point on a share nine times in ten, but another choice of orbitals often changes a share by 10 to 60% of itself, and typically moves a centre by 0.1 eV, or by 0.3 for an early metal's d and 0.7 for a metal's p."}, "notes": ["Our DFT code projects the states on free atoms' orbitals, made orthogonal by Löwdin's method, and our own script averages over energy, so counts and shares are approximate.", "A shell's centre is the mean energy of the middle 80% of its filled states, over all its element's atoms, and its marks are the means around their 10% and 90% points. Its count includes its share of the bonds, so a formally empty shell has one too.", "Energies are from the valence-band top, and states are counted down to −12 eV, or −17 for Tl 6s, Tl 6p, Te 5s and Te 5p. A shell may have gaps between its marks, so its centre is a mean and needn't be a level. Weight in a distant band can pull a mark far out, and the centre too.", "The shares of the highest filled and the lowest empty state are means over any states that are degenerate with them. Those within 0.3 eV can differ, since a flatter band nearby can outweigh that state.", "The rest of the states lies in shells that aren't named, such as most elements' outer s, or in no orbital, as between the atoms. At the lowest empty state it is so large that the named shells are a poor description. Most metals' empty p shells aren't projected on, so their neighbours' counts and shares take in part of that weight.", "These states are calculated without spin–orbit coupling, which would split Au 5d, Te 5p and Tl 6p.", "The remaining notes are on the crystal's structure and ground state.", "Without spin–orbit coupling, a narrow gap in r²SCAN+rVV10 of a compound of Sb, Te, Hg or Tl can be too wide as well as too narrow."], "structure": {"cell": {"a": 6.48, "b": 16.028, "c": 6.502}, "sites": [["Li", "4a", 0, 0, 0.25], ["Tl", "8j", 0.2275, 0.3297, 0], ["Au", "4b", 0.5, 0, 0.25], ["Te", "8j", 0.2386, 0.1037, 0]], "relaxed_in": "r²SCAN+rVV10", "starting_structure": "a calculated one from the Alexandria database"}, "values": {"filled_shells": {"Tl 6s": {"electrons_per_atom": 1.9, "centre_eV": -5.2, "lower_mark_eV": -6.6, "upper_mark_eV": -1.5}, "Tl 6p": {"electrons_per_atom": 1.1, "centre_eV": null, "lower_mark_eV": null, "upper_mark_eV": -1.0}, "Au 5d": {"electrons_per_atom": 9.8, "centre_eV": -3.82, "lower_mark_eV": -4.9, "upper_mark_eV": -1.8}, "Te 5s": {"electrons_per_atom": 1.8, "centre_eV": -11.08, "lower_mark_eV": -11.9, "upper_mark_eV": -7.3}, "Te 5p": {"electrons_per_atom": 4.6, "centre_eV": -2.41, "lower_mark_eV": -5.5, "upper_mark_eV": -0.5}}, "shares_within_0.3_eV_of_the_valence_band_top_percent": {"Te 5p": 71, "Au 5d": 11, "Tl 6s": 10, "Tl 6p": 4, "Te 5s": 1, "the rest": 3}, "shares_within_0.3_eV_of_the_conduction_band_bottom_percent": {"Tl 6p": 53, "Te 5p": 6, "Te 5s": 3, "Au 5d": 2, "Tl 6s": 1, "the rest": 34}, "shares_of_the_highest_filled_state_percent": {"Te 5p": 77, "Au 5d": 12, "Tl 6s": 7, "Tl 6p": 1, "the rest": 3}, "shares_of_the_lowest_empty_state_percent": {"Tl 6p": 38, "Au 5d": 3, "the rest": 59}}, "ground_state": {"method": "r²SCAN+rVV10", "program": "our DFT code", "energy_above_hull_meV_per_atom": 68, "magnetic_order": "none"}, "notes_on_the_results": {"notes": ["Part of Tl 6p lies far down, among the s bands, which pull its lower mark down to −10.9 eV, and can pull its centre too, which comes out at −3.80 eV, so neither is given as a value."]}, "run_times": {"this_property": ["Our DFT code, r²SCAN+rVV10 single point with density of states (12 atoms, 5×5×5 k-mesh, 9×9×9 k-mesh for the density of states): 28 s on 16 vCPUs (Intel Xeon)."]}}